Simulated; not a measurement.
{"material": "Sm on GaN(000-1)", "family": "contacts to nitride semiconductors", "design": {"semiconductor": "GaN", "face": "(000-1)", "contact": "Sm"}, "name": "Sm on GaN(000-1)", "semiconductor": "GaN", "semiconductor_face": "(000-1)", "contact": "Sm", "contact_structure": "double hcp", "contact_space_group": "P6_3/mmc", "spin": "none, so any magnetic order is left out", "terminating_element": null, "segregated_element": null, "method": "Periodic cells of alternating semiconductor and contact, each with two interfaces and its own orientation of the contact, which takes the strain. The learned potential PET-MAD chose each cell's endings and arrangement. Our DFT code then relaxed all but the semiconductor's middle in r²SCAN (PAW, 480 eV). A barrier joins r²SCAN's Fermi level to the bulk's HSE06 band edges through the electrostatic potential in that middle, with spin–orbit coupling in the valence edge. It is the named face's, and the interface energy is the mean of that face's and the opposite one's. The interface energy is against the bulk semiconductor and the strained contact, whose strain energy is the learned potential's, at the chemical potentials given, which are in the middle of any range that is left free, and against the pure element for any added atoms. That with no reservoir has each cell at the potentials that favour it least, of those that the two crystals allow. A relaxation has settled once its forces are under 0.12 eV/Å and the next step promises under 0.03 eV, or once they are under 0.35 eV/Å and two steps have gained under 0.03 eV.", "check_against_measurements": {"summary": "This method failed its comparison with measurements on such contacts. Against published electron barriers of 13 contacts on GaN and AlN, it was 1.16 eV off (root mean square), though studies of n-type and p-type layers differ by more than that among themselves. Within one study, the difference between two contacts was 1.00 eV off, which is worse than the 0.42 eV of predicting none. AlGaN₂, BN, most compounds and interface energies are unchecked. That comparison came before the search was made to favour stoichiometric faces, and a rerun of most of its cases was still worse than predicting none. The calculated gaps of GaN and AlN are 3.15 and 5.61 eV, against a measured 3.43 (Liu et al., MRS Proceedings) and 6.02 (Physical Review B 82, 075208, 2010). So these values are this method's, and aren't known to be a real contact's.", "properties": {}}, "known_limit": "Where our DFT code holds a lanthanide's 4f shell in the core, it uses pslibrary's PAW files with an added f projector. That projector was set by agreement with VASP, so a repeat in VASP isn't wholly independent.", "notes": ["on this polar face the barrier is rough, as the potential's slope in the semiconductor's middle is followed in a straight line to the face", "the 4f electrons of Sm are held in the core, as for a trivalent atom", "every interface is clean and at 0 K; the search lets the outer 3 to 4 Å of each crystal mix, which for a reactive metal can take up most or all of the contact, as that may be only 11 Å thick", "the search is short and can miss the lowest arrangement, and the barriers have no image lowering or band bending", "the k-mesh is shifted to leave out the zone's centre, so states at a band's very edge aren't sampled; a negative barrier means that the Fermi level lies in the band, and its size is rough", "VASP supplied the band edges' small steps from the k-mesh to the true extrema, and the spin–orbit shift", "the learned potential was given Y in place of Sm", "in choosing the cells, any more or less N than a stoichiometric face has was priced at whichever end of the semiconductor's range of chemical potentials favours it least", "the search could add or remove outer atoms, so the element that meets the contact needn't be the one that usually ends this face"], "caution": "Some of these results are doubtful; see the notes after them.", "electron_barrier_eV": 0.38, "hole_barrier_eV": 2.77, "hse06_band_gap_eV": 3.15, "interface_energy_J_per_m2": -2.3, "interface_energy_with_no_reservoir_J_per_m2": -1.71, "values_are": "means over the cells", "cells_without_a_result": 0, "barrier_standard_error_eV": 0.27, "barrier_standard_error_is": "from the 0.27 eV by which such a contact's cells usually scatter", "chemical_potentials_against_the_elements_eV": {"Ga": -0.65, "N": -0.65, "Sm": 0.0}, "cells": [{"contact_face": "(0001)", "contact_strains_percent": [0.8, 0.8], "area_angstrom2": 35.2, "formula": "Ga31N35Sm17", "electron_barrier_eV": 0.38, "hole_barrier_eV": 2.77, "interface_energy_J_per_m2": -2.3, "rough_electron_barrier_at_the_opposite_face_eV": 1.32, "depth_of_the_deepest_atom_whose_bonding_differs_from_the_bulks_angstrom": 5.2, "k_mesh": [6, 6, 1], "largest_force_eV_per_angstrom": 0.228, "relaxation_settled": true, "thickest_mixed_layer_angstrom": 5.1, "contact_atoms": 17, "contact_atoms_over_3.6_angstrom_from_the_semiconductors": 6, "structure_from_the_learned_potential": {"lattice_angstrom": [[6.377, 0.0, 0.0], [3.188, 5.523, 0.0], [0.078, 0.287, 36.392]], "species": ["Sm", "Sm", "Sm", "N", "N", "N", "Sm", "Sm", "Sm", "N", "N", "Sm", "Ga", "Ga", "N", "N", "Ga", "Ga", "Ga", "Ga", "Ga", "Ga", "N", "N", "N", "N", "Ga", "Ga", "Ga", "Ga", "N", "N", "N", "N", "Ga", "Ga", "Ga", "Ga", "N", "N", "N", "N", "Ga", "Ga", "Ga", "Ga", "N", "N", "N", "N", "Ga", "Ga", "Ga", "Ga", "N", "N", "N", "N", "Ga", "Ga", "Ga", "Ga", "N", "N", "N", "N", "Sm", "Ga", "Ga", "Ga", "N", "N", "N", "N", "Sm", "Sm", "Sm", "Sm", "Sm", "Sm", "Sm", "Sm", "Sm"], "cartesian_positions_angstrom": [[4.141, 3.363, -14.583], [4.143, -0.255, -14.573], [7.426, 1.549, -14.443], [8.416, 3.457, -13.377], [2.043, -0.369, -13.407], [5.203, 1.56, -13.248], [6.243, -0.383, -11.946], [6.238, 3.464, -11.959], [3.394, 1.58, -11.643], [7.342, 5.079, -10.665], [4.151, 3.588, -10.713], [8.749, 3.951, -8.956], [5.583, 4.872, -9.613], [1.096, 1.084, -8.473], [6.128, 0.057, -7.546], [7.671, 2.693, -7.47], [4.358, 1.073, -7.625], [5.818, 3.371, -7.747], [-0.009, -0.012, -5.58], [1.582, 2.727, -5.546], [3.18, 0.009, -5.54], [4.792, 2.799, -5.454], [4.794, 0.933, -4.875], [6.407, 3.7, -4.85], [1.579, 0.895, -4.9], [3.166, 3.676, -4.916], [4.783, 0.92, -2.917], [6.377, 3.682, -2.917], [1.594, 0.92, -2.917], [3.188, 3.682, -2.917], [0.0, 0.0, -2.277], [1.594, 2.761, -2.277], [3.188, 0.0, -2.277], [4.783, 2.761, -2.277], [0.0, 0.0, -0.32], [1.594, 2.761, -0.32], [3.188, 0.0, -0.32], [4.783, 2.761, -0.32], [4.783, 0.92, 0.32], [6.377, 3.682, 0.32], [1.594, 0.92, 0.32], [3.188, 3.682, 0.32], [4.783, 0.92, 2.277], [6.377, 3.682, 2.277], [1.594, 0.92, 2.277], [3.188, 3.682, 2.277], [0.0, 0.0, 2.917], [1.594, 2.761, 2.917], [3.188, 0.0, 2.917], [4.783, 2.761, 2.917], [0.001, 0.003, 4.882], [1.587, 2.769, 4.85], [3.189, -0.006, 4.85], [4.791, 2.769, 4.85], [4.76, 0.936, 5.494], [6.377, 3.684, 5.574], [1.617, 0.936, 5.494], [3.189, 3.658, 5.494], [1.628, 0.944, 7.413], [3.188, 3.646, 7.414], [4.748, 0.944, 7.414], [6.377, 3.685, 7.538], [3.188, 5.526, 7.822], [1.608, 2.757, 8.218], [3.188, 0.019, 8.217], [4.768, 2.757, 8.218], [3.194, 5.528, 9.97], [1.603, 2.764, 10.196], [4.776, 2.764, 10.195], [3.193, 0.013, 10.195], [6.378, 3.686, 10.802], [4.704, 0.974, 11.06], [1.68, 0.973, 11.061], [3.189, 3.592, 11.064], [3.19, 1.839, 12.661], [3.186, 5.515, 12.941], [6.372, 3.679, 13.057], [4.195, 3.681, 15.806], [4.283, 0.047, 15.81], [1.093, 1.79, 15.807], [6.385, 3.672, 18.629], [3.195, 5.534, 18.67], [3.188, 1.841, 18.662]]}, "structure_relaxed_in_r2scan": {"lattice_angstrom": [[6.377, 0.0, 0.0], [3.188, 5.523, 0.0], [0.689, 0.279, 37.021]], "species": ["Sm", "Sm", "Sm", "N", "N", "N", "Sm", "Sm", "Sm", "N", "N", "Sm", "Ga", "Ga", "N", "N", "Ga", "Ga", "Ga", "Ga", "Ga", "Ga", "N", "N", "N", "N", "Ga", "Ga", "Ga", "Ga", "N", "N", "N", "N", "Ga", "Ga", "Ga", "Ga", "N", "N", "N", "N", "Ga", "Ga", "Ga", "Ga", "N", "N", "N", "N", "Ga", "Ga", "Ga", "Ga", "N", "N", "N", "N", "Ga", "Ga", "Ga", "Ga", "N", "N", "N", "N", "Sm", "Ga", "Ga", "Ga", "N", "N", "N", "N", "Sm", "Sm", "Sm", "Sm", "Sm", "Sm", "Sm", "Sm", "Sm"], "cartesian_positions_angstrom": [[3.24, 3.726, -14.849], [3.256, 0.049, -14.693], [6.442, 1.881, -14.697], [7.551, 3.742, -13.679], [1.056, -0.008, -13.622], [4.274, 1.963, -13.66], [5.404, -0.013, -11.892], [5.248, 3.741, -11.949], [2.191, 1.96, -11.899], [6.433, 5.554, -11.298], [3.223, 3.735, -10.887], [9.659, 3.652, -8.577], [6.098, 5.728, -9.455], [0.878, 1.412, -8.601], [6.24, 0.185, -7.485], [7.771, 2.888, -7.461], [4.51, 0.982, -7.69], [6.224, 4.01, -7.691], [0.044, 0.025, -5.55], [1.605, 2.738, -5.539], [3.215, -0.031, -5.546], [4.795, 2.762, -5.55], [4.815, 0.917, -4.851], [6.397, 3.646, -4.828], [1.637, 0.909, -4.876], [3.2, 3.691, -4.91], [4.783, 0.92, -2.917], [6.377, 3.682, -2.917], [1.594, 0.92, -2.917], [3.188, 3.682, -2.917], [0.0, 0.0, -2.277], [1.594, 2.761, -2.277], [3.188, 0.0, -2.277], [4.783, 2.761, -2.277], [0.0, 0.0, -0.32], [1.594, 2.761, -0.32], [3.188, 0.0, -0.32], [4.783, 2.761, -0.32], [4.783, 0.92, 0.32], [6.377, 3.682, 0.32], [1.594, 0.92, 0.32], [3.188, 3.682, 0.32], [4.783, 0.92, 2.277], [6.377, 3.682, 2.277], [1.594, 0.92, 2.277], [3.188, 3.682, 2.277], [0.0, 0.0, 2.917], [1.594, 2.761, 2.917], [3.188, 0.0, 2.917], [4.783, 2.761, 2.917], [0.002, 0.0, 4.895], [1.587, 2.766, 4.858], [3.189, -0.009, 4.858], [4.792, 2.766, 4.857], [4.762, 0.934, 5.485], [6.377, 3.681, 5.57], [1.618, 0.934, 5.486], [3.19, 3.656, 5.485], [1.628, 0.938, 7.425], [3.187, 3.64, 7.422], [4.746, 0.938, 7.422], [6.373, 3.679, 7.56], [3.187, 5.52, 7.801], [1.607, 2.752, 8.202], [3.189, 0.014, 8.203], [4.763, 2.749, 8.212], [3.165, 5.51, 10.036], [1.606, 2.738, 10.225], [4.751, 2.744, 10.239], [3.175, 0.021, 10.23], [6.37, 3.677, 10.783], [4.655, 0.985, 11.104], [1.698, 0.98, 11.074], [3.176, 3.54, 11.099], [3.181, 1.84, 12.857], [3.243, 5.548, 13.169], [6.404, 3.678, 13.136], [4.23, 3.646, 16.02], [4.195, 0.035, 16.02], [1.073, 1.889, 16.02], [6.336, 3.737, 18.84], [3.116, 5.609, 18.825], [3.095, 1.87, 18.885]]}}], "notes_on_the_results": {"notes": ["in cell 1 one or more of the contact's atoms have at least four N neighbours, as in their nitride, which the mixed layer's thickness can miss; the barrier is that of this reacted interface", "in cell 1 the two interfaces together hold much more N than the semiconductor's formula gives, as the search could add and remove atoms; a real contact with less N to draw on could have another barrier", "in its cell the two crystals have mixed, so the interface isn't abrupt: the barrier there is that of the mixed layer found, and not of the contact's own crystal and face, and the interface energy includes the heat of that reaction, as far as this thin cell and short search let it go", "the search could add or remove atoms at the chemical potentials given, as if from a reservoir, and the interface energy includes what that gained; had the two crystals been their only source, with pure elements left over, the same cells would give −1.71 J/m², or less if those elements reacted in turn"]}, "run_times": ["structure search with the learned potential PET-MAD (83 atoms): 570 s on 16 vCPUs (AMD EPYC).", "r²SCAN relaxation in our DFT code (83 atoms): 185 s on 16 vCPUs (AMD EPYC).", "r²SCAN single point in our DFT code (83 atoms): 451 s on 16 vCPUs (AMD EPYC)."]}